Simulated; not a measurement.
{"material": "amorphous SiO₂/largely crystalline HfO₂ with an oxide layer of 75% Ta and 25% Sn", "family": "dipole layers between amorphous silica and largely crystalline hafnia", "design": {"dopant": "Ta", "codopant": "Sn", "share": 25}, "added_cations_1e14_per_cm2": {"Sn": 1.81, "Ta": 5.44}, "method": "Learned potentials made this structure. NEP89 quenched the two films, and PET-MAD relaxed them, and then, with every mass set to 25 u, melted the middle of the stack at 5000 K, held it at 3200 K for 4.5 ps, cooled it to 1400 K in 9 ps and then to 100 K, and relaxed it. r²SCAN at 500 eV (PAW, Γ point, dipole correction) then relaxed it for up to 12 steps, towards 0.12 eV/Å. Atoms tagged 0 stayed where the potentials put them, and those tagged 2 moved as one body. The undoped stacks' and crystalline oxides' values were calculated beforehand in the DFT code, with the same PAW files. A threshold shift is the vacuum step of a blank, which is the same stack with a layer of HfO₂, less this stack's.", "check_against_measurements": "This method missed its check: for six elements, differences between mean shifts were 0.32 V off, where 0.25 was allowed and predicting no change gives 0.44. That supports a large change's direction, and not its size. The other quantities are unchecked. No measured shift was compared for Sn.", "limits": "There is no silicon channel, gate metal or fixed charge, and the layer was put at the interface by hand. The potentials have no explicit long-range electrostatics. PET-MAD's energies favour large dipoles more than r²SCAN's do, so it probably exaggerates differences between layers. The slab's free faces can set its gap. The melt's height is fixed by an assumed volume for each oxide, which the added thickness mostly repeats.", "note": "This is one small glass. Its step scatters from glass to glass by 0.6 to 1.2 V, depending on the layer, so only the mean of many is a prediction. A state's shares are as the DFT code divides it among the atoms, and another division would give other shares.", "zero_of_the_shifts": "The blank only adds HfO₂ to HfO₂, which should shift nothing, yet its vacuum step lies 0.26 ± 0.05 V from that of the stack with no layer, for an unknown cause. So the zero of these shifts is unsure by about that much, and those from the blank were mostly more negative than the measured ones. This layer's mean shift is negative from the blank and positive from the stack with no layer, so the calculation doesn't show which way it moves a threshold.", "threshold_shift_of_all_cells_V": {"mean": -0.155, "standard_error": 0.073, "cells": 118, "mean_from_the_stack_with_no_layer": 0.145}, "r2SCAN": {"vacuum_step_hafnia_less_silica_eV": -2.098, "slab_gap_eV": 3.723, "highest_filled_state_shares": {"O": 0.95, "Si": 0.0, "Hf": 0.03, "Ta": 0.01, "Sn": 0.0}, "lowest_empty_state_shares": {"O": 0.35, "Si": 0.0, "Hf": 0.12, "Ta": 0.53, "Sn": 0.01}, "threshold_shift_V": 0.578, "largest_force_left_eV_per_angstrom": 0.075, "dopants": {"Sn": {"effective_coordination_number": 4.86, "oxygen_bond_angstrom": 2.015, "share_of_its_oxygens_on_Si": 0.5, "share_of_its_oxygens_on_Hf": 0.3}, "Ta": {"effective_coordination_number": 5.52, "oxygen_bond_angstrom": 1.962, "share_of_its_oxygens_on_Si": 0.11, "share_of_its_oxygens_on_Hf": 0.71}}, "Si_O_Si_bridges": 43, "oxygens_on_one_Si": 10, "O_O_bonds": 0}, "structure_from_the_learned_potentials": {"cell_angstrom": [10.5, 10.5, 30.0], "elements": "O Si O Si O O O Si O O Si Si O O Si Si O Si O Si O O O O O O Si O O Si Si O Si O O O O O O O O O Si O Si Si Si Si O O O O O O O O Si Si O O O O Si Si O O Si O O O O Si O O Hf O Hf O O O O O O O Hf Hf O Hf O O O O O O O O O O O Hf O Hf O O O Hf Hf O Hf O Hf O O O O Hf O O O O O Hf Hf Hf O Hf O Hf O O O O O Hf Hf O Hf Hf Hf O Hf O Hf O O Ta O O O O O Ta O Ta O O O Sn Ta O O O O Ta O O O O O Sn Ta", "tags": "100110101110011100010110001110011100100000011001011110001000101100111110121121111111111222122111222222212111222122212121222111112221211222211122111111111111111111111111111", "positions_angstrom": [[4.916, 8.063, 12.819], [8.084, 5.656, 6.79], [2.458, 1.23, 7.986], [0.785, 0.976, 12.536], [3.792, 5.665, 9.946], [4.621, 7.228, 5.695], [2.406, 3.215, 10.012], [8.967, 0.831, 7.374], [2.084, 7.18, 13.478], [4.54, 0.2, 12.838], [3.164, 4.435, 10.803], [7.81, 8.662, 6.991], [7.625, 8.585, 8.624], [6.029, 7.206, 9.824], [1.57, 6.586, 12.1], [6.331, 8.864, 9.627], [8.011, 5.58, 8.418], [2.859, 3.557, 5.957], [8.404, 7.239, 6.463], [7.143, 3.411, 13.849], [5.014, 1.647, 7.433], [8.316, 4.489, 14.051], [9.954, 0.798, 13.479], [6.356, 9.006, 6.359], [0.539, 3.223, 8.155], [4.599, 8.04, 8.158], [5.883, 3.354, 10.995], [8.218, 6.403, 10.83], [3.232, 6.388, 15.977], [5.016, 5.669, 6.109], [3.93, 6.607, 8.584], [6.403, 9.414, 11.168], [1.294, 7.422, 9.35], [2.088, 5.042, 11.87], [9.648, 1.973, 6.426], [4.716, 5.544, 7.687], [0.371, 0.512, 11.023], [10.43, 6.488, 9.142], [6.643, 5.344, 6.025], [5.637, 10.237, 8.948], [2.336, 6.854, 8.342], [2.965, 3.714, 7.568], [6.07, 1.26, 8.58], [6.788, 3.106, 12.307], [3.271, 0.154, 13.9], [10.417, 3.417, 6.636], [4.815, 8.59, 6.629], [9.63, 7.09, 10.608], [9.85, 0.458, 8.669], [9.47, 8.747, 10.571], [6.763, 9.83, 13.768], [1.336, 2.476, 12.826], [2.031, 7.428, 10.804], [3.967, 4.629, 5.362], [7.546, 1.38, 7.932], [0.984, 8.976, 9.234], [5.633, 9.484, 12.608], [3.644, 0.997, 6.844], [3.87, 9.921, 6.414], [9.304, 4.615, 6.405], [4.389, 3.656, 11.519], [1.226, 3.705, 5.653], [7.122, 5.972, 9.742], [9.352, 1.562, 14.763], [8.76, 9.914, 6.586], [3.258, 1.998, 5.597], [10.378, 9.963, 9.878], [10.447, 6.634, 11.946], [5.952, 2.13, 9.936], [6.411, 4.636, 10.202], [3.505, 9.429, 14.94], [2.073, 2.758, 8.521], [6.733, 4.527, 19.171], [3.261, 8.993, 22.816], [10.332, 6.178, 20.572], [6.992, 7.32, 18.854], [1.509, 7.879, 23.102], [1.221, 8.261, 17.164], [5.051, 8.254, 17.339], [5.037, 10.263, 20.862], [1.474, 10.266, 20.702], [4.972, 5.001, 20.654], [5.118, 2.405, 20.971], [0.695, 4.842, 18.181], [3.29, 0.725, 20.5], [5.108, 8.812, 19.198], [5.031, 7.486, 20.774], [10.26, 10.466, 24.204], [8.508, 4.063, 24.631], [5.007, 4.063, 24.638], [3.258, 9.648, 19.072], [8.511, 1.257, 24.58], [1.512, 9.317, 24.628], [3.267, 4.141, 19.177], [1.39, 4.904, 20.698], [0.695, 5.234, 15.419], [10.259, 8.993, 22.815], [8.508, 9.315, 24.63], [5.009, 6.506, 24.581], [3.261, 5.213, 24.207], [10.256, 1.216, 22.62], [3.261, 10.462, 24.207], [1.506, 6.507, 24.573], [7.331, 8.825, 16.334], [1.505, 1.259, 24.577], [10.273, 0.86, 20.526], [1.402, 8.727, 19.127], [6.868, 2.136, 18.988], [6.76, 10.464, 24.207], [3.262, 3.743, 22.816], [8.508, 2.628, 23.105], [10.147, 2.471, 19.216], [6.755, 3.744, 22.817], [3.261, 1.216, 22.625], [5.01, 9.314, 24.634], [1.6, 6.394, 17.045], [6.754, 6.467, 22.625], [2.652, 6.867, 18.821], [6.757, 8.995, 22.815], [1.666, 2.288, 20.81], [10.259, 6.465, 22.62], [8.508, 7.879, 23.104], [6.758, 5.212, 24.209], [3.782, 1.769, 16.839], [1.51, 7.547, 20.972], [8.553, 8.791, 19.392], [10.17, 9.98, 18.965], [1.886, 3.574, 14.435], [1.512, 4.065, 24.63], [3.261, 6.466, 22.623], [5.013, 1.257, 24.583], [5.881, 3.774, 14.792], [8.511, 6.504, 24.574], [3.132, 5.949, 20.515], [6.741, 6.128, 20.487], [10.26, 3.741, 22.815], [5.009, 7.876, 23.106], [1.511, 2.627, 23.103], [10.26, 5.213, 24.204], [8.443, 7.514, 21.007], [6.772, 0.834, 20.571], [8.744, 4.953, 20.319], [5.008, 2.626, 23.107], [6.758, 1.218, 22.623], [6.828, 9.891, 19.052], [1.44, 3.344, 19.074], [1.958, 1.973, 17.94], [3.48, 4.685, 14.122], [10.296, 2.804, 15.201], [1.928, 10.435, 13.023], [8.424, 2.302, 20.976], [8.349, 3.372, 19.167], [4.223, 1.61, 18.879], [5.097, 3.437, 19.28], [5.35, 5.608, 17.378], [5.534, 0.706, 16.234], [3.061, 1.524, 14.827], [9.301, 4.679, 15.762], [7.059, 10.44, 15.518], [5.537, 6.558, 15.066], [5.071, 3.243, 17.242], [8.879, 0.504, 15.913], [8.15, 6.2, 16.411], [4.56, 4.724, 15.796], [7.759, 1.984, 14.432], [10.134, 7.419, 19.058], [8.674, 3.671, 17.377], [8.54, 10.241, 20.867], [2.933, 3.614, 16.247], [3.8, 7.546, 14.378], [6.454, 7.035, 16.74]]}, "structure_after_r2SCAN": {"cell_angstrom": [10.5, 10.5, 30.0], "elements": "O Si O Si O O O Si O O Si Si O O Si Si O Si O Si O O O O O O Si O O Si Si O Si O O O O O O O O O Si O Si Si Si Si O O O O O O O O Si Si O O O O Si Si O O Si O O O O Si O O Hf O Hf O O O O O O O Hf Hf O Hf O O O O O O O O O O O Hf O Hf O O O Hf Hf O Hf O Hf O O O O Hf O O O O O Hf Hf Hf O Hf O Hf O O O O O Hf Hf O Hf Hf Hf O Hf O Hf O O Ta O O O O O Ta O Ta O O O Sn Ta O O O O Ta O O O O O Sn Ta", "tags": "100110101110011100010110001110011100100000011001011110001000101100111110121121111111111222122111222222212111222122212121222111112221211222211122111111111111111111111111111", "positions_angstrom": [[4.966, 7.702, 12.767], [8.084, 5.656, 6.79], [2.458, 1.23, 7.986], [0.881, 0.647, 12.492], [3.794, 5.643, 9.937], [4.621, 7.228, 5.695], [2.451, 3.16, 10.009], [8.967, 0.831, 7.374], [2.125, 6.94, 13.503], [4.655, -0.153, 12.868], [3.196, 4.394, 10.78], [7.81, 8.662, 6.991], [7.625, 8.585, 8.624], [6.0, 7.127, 9.739], [1.559, 6.474, 12.089], [6.284, 8.806, 9.555], [8.011, 5.58, 8.418], [2.859, 3.557, 5.957], [8.404, 7.239, 6.463], [7.253, 2.969, 13.781], [5.014, 1.647, 7.433], [8.414, 4.048, 14.019], [10.121, 0.323, 13.481], [6.356, 9.006, 6.359], [0.539, 3.223, 8.155], [4.599, 8.04, 8.158], [5.907, 3.297, 10.998], [8.199, 6.413, 10.83], [3.379, 5.901, 15.884], [5.016, 5.669, 6.109], [3.93, 6.607, 8.584], [6.394, 9.227, 11.124], [1.293, 7.418, 9.359], [2.077, 4.945, 11.822], [9.648, 1.973, 6.426], [4.716, 5.544, 7.687], [0.386, 0.431, 10.979], [10.43, 6.488, 9.142], [6.643, 5.344, 6.025], [5.637, 10.237, 8.948], [2.336, 6.854, 8.342], [2.965, 3.714, 7.568], [6.07, 1.26, 8.58], [6.819, 2.849, 12.249], [3.333, -0.256, 13.826], [10.417, 3.417, 6.636], [4.815, 8.59, 6.629], [9.625, 7.059, 10.603], [9.85, 0.458, 8.669], [9.46, 8.714, 10.557], [6.877, 9.335, 13.722], [1.402, 2.146, 12.781], [2.013, 7.382, 10.824], [3.967, 4.629, 5.362], [7.546, 1.38, 7.932], [0.984, 8.976, 9.234], [5.703, 9.121, 12.578], [3.644, 0.997, 6.844], [3.87, 9.921, 6.414], [9.304, 4.615, 6.405], [4.428, 3.647, 11.518], [1.226, 3.705, 5.653], [7.125, 5.932, 9.744], [9.443, 1.096, 14.707], [8.76, 9.914, 6.586], [3.258, 1.998, 5.597], [10.347, 9.924, 9.843], [10.439, 6.569, 11.94], [5.915, 2.116, 9.914], [6.491, 4.581, 10.264], [3.536, 9.034, 14.894], [2.073, 2.758, 8.521], [6.841, 3.804, 19.025], [3.405, 8.153, 22.676], [10.471, 5.403, 20.413], [7.085, 6.631, 18.739], [1.653, 7.039, 22.962], [1.369, 7.612, 17.074], [5.215, 7.698, 17.173], [5.185, 9.485, 20.711], [1.601, 9.508, 20.588], [5.117, 4.211, 20.564], [5.248, 1.59, 20.848], [0.802, 4.163, 18.091], [3.434, -0.04, 20.355], [5.262, 8.07, 19.084], [5.155, 6.694, 20.649], [10.404, 9.626, 24.064], [8.652, 3.224, 24.49], [5.151, 3.223, 24.498], [3.399, 8.887, 18.974], [8.655, 0.418, 24.439], [1.655, 8.478, 24.488], [3.392, 3.398, 19.099], [1.516, 4.123, 20.586], [0.792, 4.74, 15.326], [10.402, 8.154, 22.675], [8.652, 8.476, 24.49], [5.152, 5.666, 24.441], [3.404, 4.374, 24.066], [10.4, 0.376, 22.48], [3.405, 9.623, 24.067], [1.65, 5.668, 24.433], [7.522, 8.282, 16.264], [1.649, 0.419, 24.437], [10.404, 0.113, 20.371], [1.544, 8.005, 19.041], [6.993, 1.404, 18.854], [6.903, 9.624, 24.067], [3.406, 2.904, 22.676], [8.651, 1.788, 22.964], [10.269, 1.752, 19.069], [6.899, 2.905, 22.677], [3.405, 0.377, 22.484], [5.154, 8.475, 24.494], [1.742, 5.761, 16.943], [6.898, 5.628, 22.485], [2.811, 6.13, 18.71], [6.9, 8.155, 22.674], [1.792, 1.508, 20.657], [10.403, 5.626, 22.48], [8.652, 7.039, 22.964], [6.902, 4.373, 24.068], [3.892, 1.19, 16.714], [1.644, 6.754, 20.846], [8.694, 8.044, 19.255], [10.305, 9.256, 18.831], [1.978, 3.124, 14.406], [1.656, 3.226, 24.49], [3.404, 5.627, 22.483], [5.156, 0.418, 24.443], [5.988, 3.245, 14.755], [8.654, 5.665, 24.434], [3.275, 5.166, 20.388], [6.87, 5.377, 20.336], [10.404, 2.902, 22.675], [5.153, 7.037, 22.965], [1.655, 1.788, 22.963], [10.404, 4.374, 24.063], [8.585, 6.721, 20.858], [6.919, 0.069, 20.423], [8.87, 4.182, 20.192], [5.152, 1.787, 22.967], [6.902, 0.379, 22.483], [6.979, 9.171, 18.917], [1.55, 2.641, 18.948], [2.075, 1.316, 17.763], [3.559, 4.208, 14.048], [10.386, 2.333, 15.163], [2.051, 10.086, 12.856], [8.569, 1.508, 20.829], [8.467, 2.643, 19.024], [4.337, 0.875, 18.73], [5.229, 2.687, 19.182], [5.528, 5.054, 17.215], [5.65, 0.155, 16.138], [3.107, 1.108, 14.744], [9.412, 4.153, 15.714], [7.195, 9.903, 15.47], [5.667, 6.075, 14.903], [5.157, 2.652, 17.182], [8.963, 0.073, 15.878], [8.35, 5.69, 16.388], [4.651, 4.196, 15.705], [7.886, 1.519, 14.271], [10.288, 6.686, 18.931], [8.756, 3.051, 17.259], [8.687, 9.453, 20.742], [3.033, 3.154, 16.227], [3.893, 7.143, 14.345], [6.6, 6.488, 16.547]]}, "run_times": ["melt and quench of 2 cells with the learned potential PET-MAD, 64 runs (171 atoms): 2,475 to 5,397 s each on 4 vCPUs (AMD EPYC, Intel Xeon).", "r²SCAN relaxation, 128 runs (171 atoms): 139 to 2,448 s each on 16 vCPUs (AMD EPYC, Intel Xeon).", "HSE06 single point, 4 runs (171 atoms): 484 to 1,053 s each on 16 vCPUs (AMD EPYC, Intel Xeon)."]}